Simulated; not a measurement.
{"material": "amorphous Si₅₇N₄₃ at 2.510 g/cm³", "nominal_atomic_percent": {"N": 43.0, "Si": 57.0}, "how_its_cells_were_made": "Learned potentials (NEPs) cooled 6 melts of about 100 atoms (starting temperature 3600 to 4000 K) at 6.3 to 6.9 K/ps, at the stated density. Of several coolings of each, the amorphous one of lowest energy was annealed by the learned potential PET-MAD. The amorphous ones were 6 from NEP89. VASP, in r²SCAN+rVV10 without spin, then relaxed each glass's atoms at 0 K. Springs hindered gas molecules from forming while it was hot. The density is an input. So fast a quench leaves far more dangling bonds than a real film has, and the composition may really crystallise or unmix.", "cell": "Number 4 of 6. One cell's values scatter about the glass's.", "atoms_in_the_cell": {"N": 44, "Si": 58}, "structure": {"method": "A learned potential's quench, last relaxed in r²SCAN+rVV10 by our DFT code.", "cubic_cell_side_angstrom": 11.41, "positions_angstrom": {"N": [[6.19, 7.94, 6.7], [8.68, 2.86, 3.18], [9.78, 11.19, 7.1], [3.65, 1.71, 4.31], [8.2, 4.55, 5.44], [8.46, 0.03, 3.21], [1.02, 2.58, 8.8], [3.81, 3.73, 6.29], [5.98, 3.24, 4.4], [7.93, 7.1, 0.83], [10.24, 2.69, 7.26], [9.99, 4.81, 9.5], [1.75, 11.12, 4.98], [7.76, 3.52, 8.37], [3.51, 6.53, 7.34], [5.65, 2.94, 10.7], [3.77, 10.57, 2.99], [8.01, 1.62, 5.54], [1.35, 1.15, 3.05], [6.87, 0.96, 9.11], [4.67, 6.07, 4.84], [5.93, 0.42, 3.86], [5.12, 8.63, 3.74], [5.06, 6.51, 1.77], [7.29, 4.41, 1.33], [10.0, 3.8, 0.74], [1.15, 4.76, 7.1], [1.33, 2.23, 5.89], [2.7, 2.54, 11.11], [3.3, 4.05, 8.78], [8.31, 6.26, 7.77], [8.71, 7.25, 5.25], [1.17, 4.89, 10.59], [10.46, 1.24, 4.68], [9.98, 2.04, 10.01], [3.67, 1.44, 7.37], [10.36, 1.21, 1.6], [5.94, 5.12, 6.79], [6.94, 6.31, 3.35], [5.2, 2.3, 1.72], [9.36, 5.57, 2.88], [10.69, 6.45, 0.46], [7.43, 10.27, 5.62], [7.88, 1.84, 0.31]], "Si": [[9.46, 3.26, 8.82], [4.16, 9.04, 10.97], [3.7, 11.38, 8.41], [8.08, 8.69, 0.03], [5.07, 6.65, 6.53], [0.49, 9.44, 1.64], [7.7, 0.41, 10.57], [6.0, 10.88, 8.55], [5.37, 6.93, 3.5], [1.96, 9.76, 7.95], [5.92, 9.72, 6.45], [9.62, 1.36, 6.24], [5.17, 1.95, 3.48], [5.54, 10.25, 3.09], [7.44, 0.23, 4.61], [9.9, 8.85, 2.69], [6.76, 6.05, 1.62], [3.63, 11.3, 10.8], [4.34, 2.04, 0.12], [2.77, 0.34, 3.68], [8.92, 9.81, 6.4], [2.06, 9.53, 5.65], [0.68, 7.57, 5.35], [0.72, 1.1, 4.71], [2.02, 7.77, 2.5], [8.9, 4.15, 2.04], [9.6, 2.16, 0.3], [7.74, 3.1, 4.65], [5.17, 4.45, 5.35], [2.34, 7.41, 8.44], [2.85, 4.92, 7.34], [7.96, 10.06, 2.2], [0.22, 7.87, 11.25], [4.35, 2.94, 7.95], [8.33, 5.92, 4.28], [9.98, 8.63, 9.74], [9.51, 6.85, 1.67], [9.84, 6.35, 8.62], [3.07, 2.13, 5.88], [0.11, 1.27, 9.54], [0.45, 6.4, 7.37], [6.59, 2.94, 0.75], [1.38, 5.95, 3.8], [2.07, 6.47, 10.62], [1.72, 1.03, 11.21], [7.94, 7.65, 6.78], [6.38, 2.62, 9.08], [3.42, 9.03, 3.81], [10.0, 8.4, 4.92], [10.85, 4.93, 11.06], [2.04, 3.56, 9.86], [0.56, 0.54, 1.66], [7.59, 4.82, 7.14], [6.24, 9.66, 10.52], [10.95, 10.64, 8.39], [9.53, 1.33, 3.14], [3.64, 7.17, 0.9], [0.55, 3.1, 7.2]]}}, "density": {"method": "It's an input.", "g_per_cm3": 2.51}, "pressure": {"method": "The static pressure at that density, in r²SCAN+rVV10 by our DFT code.", "known_error": "It was within 1.5 GPa of VASP's in 19 films. It depends on the quench, and isn't a prediction of a deposited film's stress.", "gpa": -4.5}, "thermal_conductivity": {"method": "Calculated by the harmonic theory of Allen and Feldman, in r²SCAN+rVV10 without spin, by our plane-wave PAW DFT code. That relaxed the cell's atoms again at its volume, to 0.003 eV/Å, and found its force constants by perturbation theory, at 500 eV and the k-point (¼, ¼, ¼). They were interpolated to 4×4×4 wavevectors. The long-ranged forces of the Born charges are left out in this cell, and the levels there are smeared by 0.05 eV. A mode's diffusivity sums its couplings to the others by the heat flux, and we gave that sum's delta function a Gaussian's standard deviation of 1.5 meV, which is four spacings of the lower half of the modes. The modes have Bose–Einstein statistics, and the structure is frozen at every temperature. Anharmonicity, the long free paths of sound waves, any electrons' heat and a film's interfaces are left out.", "known_error": "It failed its check, and can read far too low. For 17 films of silicon nitride, silicon and carbon at room temperature, it gave a median 0.7 of the measured value, and 0.4 to 1.0 for eight in ten. It told them apart no better than one constant does. Hydrogenated silicon came out at a third of the measured value, and a bulk diamond-like carbon at under a tenth. Three carbon films read 0.8 to 1.5 at room temperature, and 0.4 to 0.9 at 100 K.", "cautions": ["Some of these results are doubtful; see the notes after them."], "at_300_k_w_per_m_k": 0.948, "along_x_y_and_z_at_300_k_w_per_m_k": [1.02, 0.941, 0.879], "by_temperature_w_per_m_k": {"100 K": 0.417, "150 K": 0.629, "200 K": 0.776, "250 K": 0.877, "300 K": 0.948, "400 K": 1.04, "500 K": 1.09, "600 K": 1.12}, "notes_on_the_results": {"cautions": ["In this cell, halving or doubling the Gaussian changes the value at 100 K by 14%.", "Its response to a field was very uneven, or off by over 10% by the program's estimate, so it was run again without the field."]}}, "run_times": ["r²SCAN+rVV10 relaxation, perturbation theory with a field and Allen–Feldman sums in our DFT code (102 atoms): 1,415 s on 16 vCPUs (Intel Xeon).", "r²SCAN+rVV10 relaxation, perturbation theory and Allen–Feldman sums in our DFT code (102 atoms): 652 s on 16 vCPUs (AMD EPYC)."]}